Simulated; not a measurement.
{"formula": "SrBiS2F", "space_group": "P4/nmm", "property": "point defect", "of": {"defect": "interstitial H"}, "method": {"name": "r²SCAN+rVV10 supercell at one k-point, searched from several starting structures in PBEsol, corrected for its size, and set against HSE06's band edges", "program": "VASP 6.6.1, with our DFT code for the band edges and the permittivity, and pydefect 0.10.1 for the correction", "known_error": "Hydrogen's levels were 0.07 eV from measured ones on average in eight semiconductors; formation energies were 0.5 eV off for Schottky and Frenkel pairs, nearly all in halides, and a like calculation of neutral oxygen vacancies was 0.8 eV off."}, "notes": ["Only its likeliest places were calculated, so a lower one may have been missed. Only the nearest neighbours are listed, so longer bonds may be left out.", "The remaining notes are on the crystal's structure and ground state.", "The ground state's two gaps alone don't show whether spin–orbit coupling has inverted the bands.", "Without spin–orbit coupling, the gap in r²SCAN+rVV10 of a compound of Pb, Bi or Po can be far wider than the real one, as it is in PbTe and Bi₂Te₃.", "With spin–orbit coupling a gap in r²SCAN+rVV10 is usually too narrow, unless the bands are inverted, so it needn't be nearer the real one than the gap without."], "caution": "Some of these results are doubtful; see the notes after them.", "structure": {"origin_choice": 2, "cell": {"a": 4.03, "c": 13.905}, "sites": [["Sr", "2c", 0.25, 0.25, 0.1031], ["Bi", "2c", 0.25, 0.25, 0.6315], ["S", "2c", 0.25, 0.25, 0.3891], ["S", "2c", 0.25, 0.25, 0.81], ["F", "2a", 0.75, 0.25, 0]], "relaxed_in": "r²SCAN+rVV10", "starting_structure": "a measured one from the Crystallography Open Database"}, "values": {"host_band_gap_eV": 1.22, "stable_charges": [1, 0], "transition_levels": [{"charges": "+1/0", "above_valence_band_eV": 1.22, "below_conduction_band_eV": 0.0, "kind": "shallow donor"}], "formation_energy_with_fermi_level_at_valence_band_top_eV": {"+1": -0.26, "0": 0.96}, "formation_energy_with_fermi_level_in_mid_gap_eV": 0.35, "growth_for_these_energies": {"favours_the_defect": "most", "chemical_potentials_from_elements_at_0_K_eV": {"H": -0.71}, "in_equilibrium_with": ["H₂ gas at 1000 K and 1 bar"]}}, "ground_state": {"method": "r²SCAN+rVV10", "program": "our DFT code", "energy_above_hull_meV_per_atom": 0, "magnetic_order": "none"}, "notes_on_the_results": {"notes": ["By its imaginary polar vibration the perfect crystal would distort at 0 K, and these numbers are for the undistorted form.", "Charges from +1 to −1 were calculated, in a supercell of 80 atoms whose images lie 11.4 Å apart. There, at one mean-value k-point, away from Γ, VASP relaxed twelve defect structures with PBEsol, and then, with r²SCAN+rVV10, the best at each charge that the defect held. A relaxation stops, often at its first step in the second functional, once it is predicted to gain under 4 meV more in the first or 8 meV in the second, and that gain is counted. One that runs out of steps may have up to 50 meV left. The size correction (after Kumagai and Oba) uses a static permittivity taken as 15 to over 200 by axis. In our DFT code's perturbation theory with r²SCAN a polar vibration is imaginary, at 76i cm⁻¹, so the crystal has no static permittivity of its own, and that vibration is taken as real and very soft.", "Aligned by the mean electrostatic potential, HSE06's valence-band top lies 0.19 eV below r²SCAN+rVV10's, and its conduction-band bottom 0.04 eV above r²SCAN+rVV10's, whose gap is 1.00 eV with the supercell's settings. These values leave out spin–orbit coupling, which narrows the ground state's gap by 0.51 eV. Unless it is said below, a deep level stays put while those edges move, so its depth changes by that edge's shift.", "The level (+1/0) is shallow: no deeper state of its electron was found by a search that began in PBEsol, and a hydrogen-like model with a calculated band mass of 0.24 free-electron masses binds it by under 0.01 eV.", "At a charge of +1, it has 1 S at 1.37 Å.", "With the Fermi level at the valence-band top, the formation energy is 3.21 eV at a charge of −1. By these runs that charge is never stable, and in a larger cell the defect may not keep it.", "H₂ is taken as no richer than at 1000 K and 1 bar, and all else is at 0 K. Steam and hydrogen's other gaseous compounds are counted only as solids at 0 K, so in a crystal that hydrogen reduces easily the true formation energy is higher. With the Fermi level less than 0.26 eV above the valence-band top its energy is below zero, so it would form until it had pushed the Fermi level back."]}, "run_times": {"this_property": ["Our DFT code, r²SCAN single point, 2 runs (10 atoms): 7 s (36 k-points) and 11 s (243 k-points) on 4 vCPUs (AMD EPYC).", "Our DFT code, r²SCAN single point with band energies, 6 runs (10 atoms): from 6 s (36 k-points, bands at 8 k-points) to 10 s (147 k-points, bands at 4 k-points) on 4 vCPUs (AMD EPYC), summing to 48 s.", "Our DFT code, HSE06 single point with band energies (10 atoms, 98 k-points, bands at 1 k-point): 52 s on 16 vCPUs (AMD EPYC).", "Our DFT code, r²SCAN DFPT Γ-point phonons, permittivity and Born charges with their ground state (10 atoms, 128 k-points, 2,000-point k-mesh for the density and further k-points of its own for the field's response): 80 s on 16 vCPUs (AMD EPYC).", "pydefect, finite-size charge corrections, 12 runs: 3 to 4 s each on 4 vCPUs, summing to 40 s.", "Its runs, timed or not, include those on the perfect crystal, and any on an element, but not those behind its hull of competing phases."]}}